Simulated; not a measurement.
{"formula": "Y10CoZn3", "space_group": "P6_3/mmc", "property": "relaxed structure and formation energy", "method": {"name": "r²SCAN", "program": "dft", "known_error": "On magnetic metals in our tests, it missed measured formation enthalpies by 0.08 eV per atom and volumes by 2% on average. Its competing phases and elements may have used any of our builds. Put on one zero, their energies agreed within 0.13 meV per atom in nine of ten, but about one magnetic run in fifty ended in another state."}, "notes": ["A learned potential took the relaxation's first steps, and DFT finished it. No distortion of lower symmetry was looked for, except any that an order of spins or orbitals brings, so the crystal may be unstable against one.", "The hull is built from a list of measured and predicted phases of these elements, in the same method. Most of those were relaxed by a learned potential and then loosely by DFT, which in a few left the potential's cell as it was.", "In our tests the cohesive energies of 22 transition metals missed by 0.4 eV per atom on average, and a compound carries its elements' errors in proportion.", "The states at the Fermi level are averaged over about 0.1 eV.", "A label such as Y1 counts that element's sites, in the structure's order.", "The formation energy is relative to hcp Y (ferromagnetic in r²SCAN, unlike the real metal; the moments lower that metal by about 40 meV per Y atom), ferromagnetic fcc Co (lower in r²SCAN than its usual form) and hcp Zn.", "Our list of phases has no other structure of this formula, so none was compared.", "r²SCAN puts the magnetic metals Cr, Fe and Co too low in energy beside many of their compounds, so one that has been made can seem unstable, most of all where that element is among its competing phases. In our tests, the formation energies of CoSb, Co₂P, Zr₂Co, HfCo₂, FeGe, FeSi and Cr₃Si lay about 0.1 to 0.2 eV per atom above measured ones, but those of Pt's alloys with Cr or Fe (CrPt₃, FePt, FePt₃ and Fe₃Pt) lay about as far below."], "caution": "Some of these results are doubtful; see the notes after them.", "structure": {"cell": {"a": 9.488, "c": 9.502}, "sites": [["Y", "2a", 0, 0, 0], ["Y", "6h", 0.5435, 0.087, 0.25], ["Y", "12k", 0.2092, 0.4184, 0.0652], ["Co", "2c", "1/3", "2/3", 0.25], ["Zn", "6h", 0.8855, 0.771, 0.25]], "relaxed_in": "r²SCAN", "before_relaxation": {"source": "a guess, made by putting other elements into another crystal's structure, and relaxing or resizing it with learned potentials", "space_group": "P6_3/mmc", "cell": {"a": 9.445, "c": 9.54}, "sites": [["Y", "2a", 0, 0, 0], ["Y", "6h", 0.5437, 0.0874, 0.25], ["Y", "12k", 0.2095, 0.419, 0.0662], ["Co", "2c", "1/3", "2/3", 0.25], ["Zn", "6h", 0.885, 0.77, 0.25]]}}, "values": {"formation_energy_eV_per_atom": -0.18, "energy_above_hull_meV_per_atom": 12, "cohesive_energy_eV_per_atom": 3.78, "band_gap_eV": 0.0, "states_at_fermi_level_per_eV_per_atom": 0.72, "unenhanced_sommerfeld_coefficient_mJ_per_K2_per_mol_of_atoms": 1.69, "density_g_per_cm3": 5.13, "volume_Å3_per_atom": 26.46, "magnetic_order": "antiferromagnetic", "kind_of_order_is_decided_in_this_method": false, "net_moment_μB_per_formula_unit": 0.0, "dimensions_of_bonding": 3, "is_polar": false, "nearest_neighbours_Å": {"Y–Co": 2.69, "Y–Zn": 3.03}, "neighbours": {"Y1": "6 Zn at 3.03 Å and 6 Y at 3.49 Å [icosahedron]", "Y2": "2 Zn at 3.12 Å (172° apart), 1 Co at 3.45 Å and 10 Y (4 at 3.48, 2 at 3.51 and 4 at 3.62 Å)", "Y3": "1 Co at 2.69 Å, 3 Zn (1 at 3.38 and 2 at 3.46 Å) and 10 Y at 3.48 to 3.65 Å", "Co": "9 Y (6 at 2.69 and 3 at 3.45 Å)", "Zn": "10 Y at 3.03 to 3.46 Å and 2 Zn at 3.26 Å [icosahedron]"}, "lowest_mixture_of_other_formulas": [{"formula": "Y2Zn", "space_group": "Pnma", "share_of_atoms": 0.643, "formation_energy_eV_per_atom": -0.273, "structure_is_from": "OQMD"}, {"formula": "Y", "share_of_atoms": 0.214}, {"formula": "YCo", "space_group": "R-3m", "share_of_atoms": 0.143, "formation_energy_eV_per_atom": -0.116, "structure_is_from": "the Materials Project"}], "energy_above_that_mixture_meV_per_atom": 12}, "notes_on_the_results": {"notes": ["The relaxed crystal is itself among the listed phases, one built by analogy with a form of Y₁₀NiCd₃.", "The magnetic order is undecided, since the lowest states are too close to rank with confidence. DFT often gives a metal weak moments that the real one lacks, so this one's may not be real."]}, "run_times": {"relaxation_and_ground_state": ["The learned potential PET-OMat, first guess at the structure, which DFT may not use (28 atoms): 13 s on 4 vCPUs (AMD EPYC).", "r²SCAN single point (28 atoms, 3×3×3 k-mesh, spin-polarised): 3.4 min on 4 vCPUs (Intel Xeon).", "r²SCAN single point, 16 runs: from 10 s (28 atoms, 144 k-points, light settings) to 3.6 min (56 atoms, 72 k-points, spin-polarised, light settings) on 16 vCPUs, summing to 16 min.", "r²SCAN relaxation (28 atoms, 4×4×4 k-mesh, 5 steps): 23 s on 16 vCPUs (AMD EPYC).", "r²SCAN single point with band energies (28 atoms, 162 k-points, bands at 56 k-points, spin-polarised): 3.3 min on 16 vCPUs (AMD EPYC).", "Together these used 5.5 vCPU-hours."]}}